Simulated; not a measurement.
{"formula": "ZnIn2SnSb4", "space_group": "I-42m", "property": "electric field gradients and quadrupole couplings", "method": {"name": "r²SCAN+rVV10", "program": "dft", "known_error": "In our tests on 74 crystals, 83 quadrupole couplings of various elements lay typically 10% from the measured ones, and within 25% four times in five, though small ones can be far off."}, "notes": ["The gradients are for atoms at rest. Vzz is the tensor's principal value of largest size. A coupling is the size of eQVzz/h, for the isotope's tabulated quadrupole moment Q (Stone, IAEA, INDC(NDS)-0833, 2021).", "Spin–orbit coupling is left out, which can move the gradients at and beside In, Sn and Sb. In our tests it moved some heavy elements' by next to nothing, and Bi's in Bi₂Se₃ by over half.", "The remaining notes are on the crystal's structure and ground state.", "With spin–orbit coupling a gap in r²SCAN+rVV10 is usually too narrow, so it needn't be nearer the real one than the gap without."], "caution": "The crystal's structure or ground state is in some doubt; see the notes after the results.", "values": {"sites": {"Zn": {"Vzz_1e21_V_per_m2": 0.093, "asymmetry": 0.0, "isotope": "67Zn", "quadrupole_coupling_size_MHz": 0.273, "highest_NQR_line_MHz": 0.082}, "In": {"Vzz_1e21_V_per_m2": -0.87, "asymmetry": 0.0, "isotope": "115In", "quadrupole_coupling_size_MHz": 16.3, "highest_NQR_line_MHz": 2.72}, "Sn": {"Vzz_1e21_V_per_m2": 0.94, "asymmetry": 0.0}, "Sb": {"Vzz_1e21_V_per_m2": 18.6, "asymmetry": 0.53, "Vzz_axis": "towards a neighbouring Sn", "isotope": "121Sb", "quadrupole_coupling_size_MHz": 244, "highest_NQR_line_MHz": 69.8}}}, "structure": {"cell": {"a": 6.397, "c": 12.845}, "sites": [["Zn", "2a", 0, 0, 0], ["In", "4d", 0, 0.5, 0.25], ["Sn", "2b", 0, 0, 0.5], ["Sb", "8i", 0.2374, 0.2374, 0.1201]], "relaxed_in": "r²SCAN+rVV10", "starting_structure": "a calculated one, made by putting other elements into a structure from the Materials Project or the Crystallography Open Database and relaxing it with the learned potential PET-OMat"}, "ground_state": {"method": "r²SCAN+rVV10", "program": "dft", "energy_above_hull_meV_per_atom": 5, "magnetic_order": "none"}, "notes_on_the_results": {"notes": ["By Löwdin's projections, Sb's p orbital along the axis of Vzz holds 1.06 electrons, and the two across it 1.30 each on average. These counts move charge from anions to cations, so they compare only between sites with like neighbours, and to about 0.03 electron. They can explain a change of tens of percent in a gradient, but no smaller one.", "The remaining notes are on the crystal's structure and ground state.", "In r²SCAN+rVV10, a gap as narrow as this crystal's is often half the real one, or less."]}, "run_times": {"this_property": ["r²SCAN+rVV10 single point with electric field gradients (8 atoms, 147 k-points): 12 s on 4 vCPUs (AMD EPYC).", "r²SCAN+rVV10 single point (8 atoms, 147 k-points): 16 s on 4 vCPUs (AMD EPYC).", "Together these used 1.9 vCPU-minutes."]}}